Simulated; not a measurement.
{"formula": "C30H32N6O2", "space_group": "P-1", "property": "refractive index and optical absorption", "method": {"name": "r²SCAN+rVV10 by independent particles, moved to HSE06's gap, without excitons, local fields, phonons or spin–orbit coupling", "program": "dft", "known_error": "In our tests on three crystals of molecules or rare-gas atoms the refractive index was 6 to 9% too high, partly because their relaxed cells are denser than the measured ones."}, "notes": ["Local fields, which are strong in a molecule or a molecular ion, would lower the index most along its bonds, and can halve the birefringence, though they hardly changed a carbonate's.", "The onsets rest on HSE06's gap, which is too narrow in such crystals, and leave out excitons, which lower a real edge and so take back much of that error, or reverse it. In our two tests, that gap lay 0.3 and 0.4 eV above the measured edge of absorption.", "Coordinates of k are in the reciprocal axes of the conventional cell.", "The remaining notes are on the crystal's structure and ground state.", "In a crystal of molecules, the gap in r²SCAN+rVV10 was typically 35 to 45% narrower than by G₀W₀ in our tests."], "structure": {"cell": {"a": 5.918, "b": 7.623, "c": 14.193, "alpha": 101.85, "beta": 94.11, "gamma": 97.67}, "sites": [["C", "2i", 0.0235, 0.2005, 0.4471], ["C", "2i", 0.0677, 0.2505, 0.8088], ["C", "2i", 0.0814, 0.4023, 0.7683], ["C", "2i", 0.1078, 0.5698, 0.2876], ["C", "2i", 0.1329, 0.8752, 0.2057], ["C", "2i", 0.152, 0.0262, 0.1567], ["C", "2i", 0.186, 0.8194, 0.6254], ["C", "2i", 0.2969, 0.533, 0.0397], ["C", "2i", 0.3071, 0.696, 0.3063], ["C", "2i", 0.3193, 0.8488, 0.2662], ["C", "2i", 0.3305, 1.004, 0.6372], ["C", "2i", 0.33, 0.6686, 0.5966], ["C", "2i", 0.3442, 0.1248, 0.1324], ["C", "2i", 0.3824, 0.3724, 0.0414], ["C", "2i", 0.4157, 0.6618, 0.9982], ["H", "2i", 0.027, 0.8048, 0.4807], ["H", "2i", 0.1273, 0.0935, 0.4252], ["H", "2i", 0.1316, 0.3307, 0.4529], ["H", "2i", 0.1022, 0.4487, 0.3167], ["H", "2i", 0.1288, 0.8146, 0.6968], ["H", "2i", 0.1403, 0.5572, 0.0714], ["H", "2i", 0.2126, 0.2284, 0.8537], ["H", "2i", 0.2369, 0.5005, 0.7824], ["H", "2i", 0.2255, 0.1127, 0.65], ["H", "2i", 0.2319, 0.536, 0.5949], ["H", "2i", 0.3508, 0.7875, 0.9974], ["H", "2i", 0.3847, 0.6677, 0.5244], ["H", "2i", 0.4208, 0.0131, 0.573], ["H", "2i", 0.454, 0.674, 0.35], ["H", "2i", 0.483, 0.6875, 0.6477], ["H", "2i", 0.5251, 0.1204, 0.1448], ["O", "2i", 0.4942, 0.022, 0.719], ["N", "2i", 0.0363, 0.912, 0.8789], ["N", "2i", 0.0294, 0.2173, 0.0774], ["N", "2i", 0.2603, 0.2405, 0.0834]], "relaxed_in": "r²SCAN+rVV10", "starting_structure": "a measured one from the Crystallography Open Database"}, "values": {"refractive_index_at_long_wavelengths": 1.79, "electronic_permittivity": 3.21, "refractive_index_at_589_nm": 1.85, "refractive_index_at_589_nm_by_polarisation": {"at 40° from c": 1.59, "at 22° from a": 1.86, "at 34° from b": 2.06}, "birefringence_at_long_wavelengths": 0.4, "birefringence_at_589_nm": 0.472, "abbe_number": 18, "onset_of_direct_absorption_at_1_per_μm_eV": 3.9, "onset_above_band_gap_eV": 0.06, "onset_of_direct_absorption_at_10_per_μm_eV": 4.18, "direct_absorption_at_589_nm_per_μm": 0, "efficiency_of_an_ideal_solar_cell_0.5_μm_thick_by_direct_absorption_percent": 0.1}, "ground_state": {"method": "r²SCAN+rVV10", "program": "dft", "energy_above_hull_meV_per_atom": 207, "magnetic_order": "none"}, "notes_on_the_results": {"notes": ["Every transition is moved up by 0.76 eV, which makes the least direct gap 3.90 eV, as in HSE06. The band gap in HSE06 is 3.83 eV, and without phonons nothing is absorbed between the two.", "The transition across r²SCAN+rVV10's least direct gap, at the zone-boundary point k = (0.5, −0.5, 0), is weak: its Kane energy 2|p|²/m is 0.47 eV, as a mean over polarisations. The first transition at that point whose mean Kane energy is 1 eV or more lies 0.33 eV higher.", "Some polarisation reaches 1 per μm at 3.90 eV, and at 4.58 eV all of them do, a spread of 0.69 eV. The first polarisation lies at 50° from b and the last at 43° from c, 86° apart.", "Up to 11 eV, the mean ε₂, smoothed by 0.1 eV, has peaks of 4.7 at 4.7 eV, 4.1 at 5.4 eV, 2.6 at 6.0 eV and 1.7 at 7.2 eV.", "The remaining notes are on the crystal's structure and ground state.", "Its volume ends 7% smaller than in the measured structure from which it began. The calculation leaves out thermal and zero-point expansion."]}, "run_times": {"this_property": ["HSE06 single point with band energies (70 atoms, 12 k-points, bands at 4 k-points): 21 s on 32 vCPUs (AMD EPYC).", "r²SCAN+rVV10 single point with independent-particle optics (70 atoms, 30 k-points, 255 bands, k·p interpolation between the k-points): 51 s on 16 vCPUs (AMD EPYC).", "r²SCAN+rVV10 single point with independent-particle optics (70 atoms, 30 k-points, 1 k-point for the optics, 95 empty bands): 28 s on 16 vCPUs (AMD EPYC).", "Together these used 32 vCPU-minutes."]}}